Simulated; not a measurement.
{"formula": "ScSe", "space_group": "Fm-3m", "property": "surface energy and work function", "of": {"face": "(1 1 1)", "termination": "half a plane of Se, with Sc at 1.58 Å beneath it as cut"}, "method": {"name": "r²SCAN on a slab", "program": "dft", "known_error": "In our r²SCAN tests, work functions were 0.2 eV too low on average and up to 0.7 (37 faces of 16 crystals), and five elements' mean surface energies within 21% of measurement; compounds' are untested."}, "notes": ["The surface stress is rough: in our test on one face of a metal, it went from 0.8 to 1.9 N/m with the mesh and the thickness.", "The cut leaves half of one plane on each side, and a face that ends in a whole plane can have very different values.", "The cut breaks 23.2 Sc–Se (2.73 Å) bonds per nm², for the two new faces together.", "The slab is bare and stoichiometric. A learned potential (PET-OMat) chose its cut and starting positions, from which r²SCAN relaxed it. A reconstruction may have been missed, and no other thickness was tried.", "The remaining notes are on the crystal's structure and ground state.", "A real form can lie above another if it is made at high pressure or temperature. DFT can also misrank two forms, as r²SCAN puts rutile above anatase, and hcp Co above bcc."], "caution": "The crystal's structure or ground state is in some doubt; see the notes after the results.", "structure": {"cell": {"a": 5.46}, "sites": [["Sc", "4a", 0, 0, 0], ["Se", "4b", 0.5, 0.5, 0.5]], "relaxed_in": "r²SCAN", "starting_structure": "a measured one from the Crystallography Open Database", "slab": {"atoms": 20, "thickness_A": 15.8, "surface_cell": {"a": 3.86, "b": 6.69, "gamma": 90.0}}}, "values": {"surface_energy_J_per_m2": 1.02, "work_function_eV": 4.47, "tensile_surface_stress_averaged_over_directions_N_per_m": 1.5, "outer_atoms_move_out_from_slab_middle_A": {"Se": -0.04}}, "ground_state": {"method": "r²SCAN", "program": "dft", "energy_above_hull_meV_per_atom": 33, "magnetic_order": "none"}, "notes_on_the_results": {"notes": ["Another cut of this face gives 1.2 J/m².", "The remaining notes are on the crystal's structure and ground state.", "The crystal lies 33 meV per atom above another structure of this formula, one built by analogy with a form of ScTe, in space group P6_3/mmc."]}, "run_times": {"this_property": ["The learned potential PET-OMat, screening and relaxations of candidate slabs, 3 runs (at most 112 atoms): from 18 s (1 face) to 31 s (7 faces) on 16 vCPUs (AMD EPYC), summing to 70 s.", "r²SCAN relaxation in a fixed cell, 5 runs (cell with vacuum): from 17 s (12 atoms, 100 k-points, 5 steps) to 4.2 min (32 atoms, 35 k-points, 6 steps) on 16 vCPUs (AMD EPYC), summing to 7.5 min.", "r²SCAN single point, 5 runs: from 20 s (2 atoms, 4,760 k-points) to 82 s (4 atoms, 2,380 k-points) on 4 vCPUs, summing to 3.3 min.", "r²SCAN single point, 4 runs (cell with vacuum): from 24 s (16 atoms, 140 k-points) to 94 s (32 atoms, 70 k-points) on 16 vCPUs, summing to 2.9 min.", "Together these used 3.3 vCPU-hours.", "These runs were for 5 cuts of its faces together."]}}